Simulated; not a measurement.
{"formula": "TaPt12Sn3", "space_group": "P4/mmm", "property": "Mössbauer parameters", "of": {"nucleus": "119Sn"}, "method": {"name": "r²SCAN", "program": "dft", "known_error": "In our tests its isomer shifts missed 27 measured ones by 0.12 mm/s on average, and its splittings were typically a quarter off, and too large for tin(II)."}, "notes": ["The parameters are for atoms at rest. Velocities are for the γ ray of 23.87 keV. The splitting has the sign of eQVzz, for the excited level's tabulated quadrupole moment Q of −132 mb (Stone, IAEA, INDC(NDS)-0833, 2021). A site's number counts its element's sites in the structure's order.", "The isomer shift is against CaSnO₃ or SnO₂, from the density at the nucleus by a straight line that is fitted to the measured shifts of 27 sites. How well it ranks similar crystals hasn't been tested.", "Spin–orbit coupling is left out, which can move the gradients at and beside Ta, Pt and Sn. In our tests it moved some heavy elements' by next to nothing, and Bi's in Bi₂Se₃ by over half."], "caution": "Some of these results are doubtful; see the notes after them.", "values": {"sites": {"Sn1": {"isomer_shift_mm_per_s": 1.36, "quadrupole_splitting_mm_per_s": -0.02}, "Sn2": {"isomer_shift_mm_per_s": 1.38, "quadrupole_splitting_mm_per_s": -0.16, "Vzz_1e21_V_per_m2": 1.98, "asymmetry": 0, "Vzz_axis": "along c"}}, "mean_isomer_shift_mm_per_s": 1.38}, "structure": {"cell": {"a": 4.008, "c": 16.116}, "sites": [["Ta", "1a", 0, 0, 0], ["Pt", "1c", 0.5, 0.5, 0], ["Pt", "1d", 0.5, 0.5, 0.5], ["Pt", "2h", 0.5, 0.5, 0.2453], ["Pt", "4i", 0, 0.5, 0.1177], ["Pt", "4i", 0, 0.5, 0.3739], ["Sn", "1b", 0, 0, 0.5], ["Sn", "2g", 0, 0, 0.2523]], "relaxed_in": "r²SCAN", "starting_structure": "a calculated one from the Alexandria database"}, "ground_state": {"method": "r²SCAN", "program": "dft", "energy_above_hull_meV_per_atom": 9, "magnetic_order": "none"}, "notes_on_the_results": {"notes": ["At Sn1, a coarser mesh of k-points changes the quadrupole splitting by 0.01 mm/s.", "So its gradient, in 10²¹ V/m², isn't given as a value: Vzz = +0.200 along c and η = 0.", "By Löwdin's projections, Sn1's valence shell holds 1.43 s and 2.59 p electrons, of which the p orbital along the axis of Vzz holds 0.87 electrons, and the two across it 0.86 each on average; Sn2's valence shell holds 1.44 s and 2.64 p electrons, of which the p orbital along the axis of Vzz holds 0.88 electrons, and the two across it 0.88 each on average. These counts move charge from anions to cations, so they compare only between sites with like neighbours, and to about 0.03 electron. In our tests an imbalance of under 0.2 electron followed the gradient poorly. In a few test crystals an s electron was worth about +3.6 mm/s of shift, and a p electron −0.4."]}, "run_times": {"this_property": ["r²SCAN single point with electric field gradients (16 atoms, 726 k-points): 21 s on 16 vCPUs (Intel Xeon).", "r²SCAN single point with electric field gradients (16 atoms, 324 k-points): 62 s on 4 vCPUs (Intel Xeon).", "r²SCAN single point (16 atoms, 864 k-points): 56 s on 16 vCPUs (Intel Xeon).", "Together these used 25 vCPU-minutes."]}}